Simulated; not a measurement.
{"material": "amorphous Si₈₄Sr₁₆ oxynitride with 74% N", "nominal_atomic_percent": {"N": 42.42, "O": 14.9, "Si": 35.85, "Sr": 6.83}, "how_its_cells_were_made": "The learned potential PET-MAD-S 1.6 cooled 6 melts of about 102 atoms (starting temperature 4000 to 4300 K) at 88 to 94 K/ps, with its pressure corrected to DFT's, to 45% of their starting temperature, and then to 300 K in a few ps. VASP, in r²SCAN+rVV10 without spin, then relaxed each glass's atoms and volume at 0 K. Springs kept the hot anions from pairing. So fast a quench leaves more disorder than a real glass has, and the composition may really crystallise or unmix.", "cell": "Number 3 of 6. One cell's values scatter about the glass's.", "atoms_in_the_cell": {"N": 42, "O": 16, "Si": 36, "Sr": 7}, "structure": {"method": "A learned potential's quench, last relaxed in r²SCAN+rVV10 by our DFT code.", "cubic_cell_side_angstrom": 10.788, "positions_angstrom": {"N": [[5.24, 8.78, 4.94], [5.17, 8.81, 8.25], [10.27, 1.3, 6.06], [3.73, 1.73, 4.76], [2.38, 4.24, 0.4], [7.62, 8.33, 3.51], [4.94, 6.2, 7.0], [0.92, 8.08, 3.68], [4.37, 5.21, 9.49], [1.26, 8.39, 9.19], [1.51, 2.89, 5.46], [7.91, 0.83, 7.32], [10.25, 4.34, 6.62], [3.82, 4.43, 5.19], [9.96, 3.16, 4.08], [3.29, 9.39, 2.98], [2.14, 5.11, 7.35], [1.42, 10.77, 4.58], [10.57, 0.17, 8.72], [5.49, 10.54, 10.63], [6.22, 6.06, 4.55], [7.2, 3.62, 3.2], [3.44, 6.97, 4.53], [0.65, 3.21, 9.05], [9.5, 8.63, 7.95], [0.11, 4.12, 1.35], [1.45, 1.98, 2.78], [6.13, 2.56, 5.91], [5.29, 0.91, 8.13], [0.86, 1.63, 0.14], [4.24, 2.4, 10.23], [9.4, 9.81, 5.52], [0.94, 6.87, 0.65], [5.32, 1.69, 1.99], [3.97, 3.19, 7.5], [5.16, 4.36, 1.21], [3.1, 0.29, 0.87], [8.85, 1.7, 9.9], [7.7, 9.85, 9.45], [7.34, 7.88, 6.38], [1.05, 5.53, 4.84], [7.29, 6.96, 8.83]], "O": [[7.39, 2.92, 0.75], [7.89, 0.21, 1.24], [5.14, 7.66, 2.33], [6.96, 3.27, 8.36], [9.32, 2.03, 2.1], [2.22, 5.73, 2.59], [7.16, 8.48, 0.86], [9.51, 7.75, 10.35], [0.98, 9.61, 6.82], [0.86, 10.21, 2.0], [8.83, 5.47, 4.41], [8.07, 1.2, 4.44], [0.01, 5.83, 8.99], [7.43, 6.12, 2.07], [2.41, 1.11, 8.56], [9.96, 7.1, 5.93]], "Si": [[6.77, 7.67, 2.23], [1.65, 0.8, 1.41], [10.63, 2.89, 5.66], [6.66, 7.91, 4.82], [4.26, 8.27, 3.67], [0.21, 10.53, 5.7], [0.89, 1.43, 9.19], [4.47, 2.84, 5.84], [3.87, 4.93, 7.94], [7.03, 10.0, 0.28], [3.91, 1.9, 8.63], [8.41, 1.68, 0.63], [8.72, 0.59, 5.86], [2.1, 1.57, 4.46], [8.46, 2.53, 3.57], [2.14, 4.48, 5.72], [6.55, 1.99, 7.46], [1.69, 9.54, 3.35], [0.31, 7.19, 9.93], [1.38, 5.41, 1.24], [9.0, 8.35, 6.37], [7.4, 5.31, 3.54], [0.6, 4.63, 8.06], [0.25, 9.36, 8.29], [1.84, 6.71, 3.89], [0.98, 3.32, 10.78], [0.0, 2.91, 2.57], [4.64, 5.93, 5.27], [4.07, 4.09, 10.69], [8.83, 0.47, 8.83], [5.74, 10.23, 8.9], [10.22, 5.63, 5.35], [4.52, 1.08, 0.6], [6.14, 3.13, 1.79], [6.12, 7.51, 7.71], [8.41, 8.16, 9.17]], "Sr": [[6.95, 4.93, 10.2], [9.85, 8.38, 2.05], [3.2, 8.63, 0.4], [3.16, 8.45, 6.84], [7.45, 4.87, 6.74], [3.48, 3.59, 2.83], [5.6, 0.37, 4.09]]}}, "density": {"method": "The volume that VASP's r²SCAN+rVV10 gave after the learned potential's quench.", "known_error": "It was 4% from the measured density (root mean square) in 45 oxide glasses and dense films.", "g_per_cm3": 3.27}, "thermal_conductivity": {"method": "Calculated by the harmonic theory of Allen and Feldman, in r²SCAN+rVV10 without spin, by our plane-wave PAW DFT code. That relaxed the cell's atoms again at its volume, to 0.003 eV/Å, and found its force constants by perturbation theory, at 500 eV and Γ. They were interpolated to 4×4×4 wavevectors, with the long-ranged forces of the Born charges. A mode's diffusivity sums its couplings to the others by the heat flux, and we gave that sum's delta function a Gaussian's standard deviation of 1.6 meV, which is four spacings of the lower half of the modes. The modes have Bose–Einstein statistics, and the structure is frozen at every temperature. Anharmonicity, the long free paths of sound waves, any electrons' heat and a film's interfaces are left out.", "known_error": "It usually reads low, and it failed its check on films. For about 55 bulk oxide glasses at room temperature, it gave a median 0.8 of the measured value, and 0.65 to 1.1 for eight in ten. About a quarter of those were measured as diffusivities, which we multiplied by our own heat capacities. For 19 oxide and nitride films the median was 0.8 too, but that range was 0.5 to 1.6, and it predicted the changes between one laboratory's films no better than assuming none. In–Zn and In–Ga–Zn oxides read 0.45 to 0.75, and no oxide of Hf or Zr could be checked. Other temperatures are nearly unchecked, and the cold values can be much lower still, as Si₃N₄'s was at 100 K.", "at_300_k_w_per_m_k": 0.992, "along_x_y_and_z_at_300_k_w_per_m_k": [0.991, 1.02, 0.959], "by_temperature_w_per_m_k": {"100 K": 0.383, "150 K": 0.603, "200 K": 0.771, "250 K": 0.897, "300 K": 0.992, "400 K": 1.12, "500 K": 1.2, "600 K": 1.25}}, "dielectric_response": {"method": "Perturbation theory in r²SCAN+rVV10 by our DFT code, on a shifted 2×2×2 mesh, with the ions' part from the harmonic modes at Γ. One soft mode can dominate that part in a cell.", "known_error": "These weren't themselves checked against measurements. In 356 oxide cells both constants were a median 2% above those of a method in VASP, whose static constant erred by about 25% against measured oxides. That one was 1.6 to 1.8 times too high for five of nine films with much La or Zr, and only 0.4 to 0.6 of the four highest measured constants, those of Nb₂O₅, SrTa₂O₆, LaLuO₃ and a bismuth borate.", "electronic_dielectric_constant": 3.59, "static_dielectric_constant": 9.13, "mean_born_charges_e": {"N": -2.34, "O": -2.03, "Si": 3.15, "Sr": 2.49}}, "run_times": ["r²SCAN+rVV10 relaxation, perturbation theory with a field and Allen–Feldman sums in our DFT code (101 atoms): 351 s on 16 vCPUs (AMD EPYC)."]}